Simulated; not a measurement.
{"material": "amorphous Hf₀.₈P₀.₂O₂.₁ on GaN", "family": "amorphous insulators on GaN and silicon carbide", "design": {"channel": "GaN", "host": "Hf", "guest": "P", "share": 0.2, "nitrogen": 0}, "what": "one cell of amorphous Hf₀.₈P₀.₂O₂.₁", "formula": "Hf24O63P6", "method": "Quenched from the melt with the learned potential PET-MAD, which also gave the vibrations, and relaxed with its cell in r²SCAN (our DFT code). The gap with vibrations is from one snapshot, so its difference from the gap at rest is noisy. A gap is at Γ. It passes over one filled level for every 20 anions, and up to as many empty ones that are spread over fewer than ten atoms. The optical permittivity is from r²SCAN in VASP.", "check_against_measurements": {"summary": "Barriers for holes were compared with 18 photoemission values from three groups, mostly of simple oxides on GaN. A change of insulator within one group's values was 0.63 eV off, against 1.03 eV for predicting no change, but among the metal oxides alone it was hardly better than predicting no change. Barriers for electrons failed the same check (1.6 eV off, no better than no change), and oxynitrides, the interface's own dipole and the other properties are unchecked.", "properties": {"barrier for holes": {"bar": "missed, with an error in a change of 0.63 eV, where 0.5 was allowed and predicting no change gives 1.03", "least_change_taken_as_resolved": "0.65 eV"}}, "failed": {"barrier for electrons": "an error in a change of 1.63 eV, against a bar of 0.50 and 1.60 for predicting no change"}}, "known_limit": "Against 12 measured cases on GaN and SiC, ten of this method's conduction edges were within about 0.8 eV, as often high as low. MgO's was about 3 eV too low, and that of an oxide of Al and Ti 1.5 eV too high. So a change in the barrier for electrons between insulators was no better than predicting none.", "caveats": ["By our own rule, a cell is partly crystallised if its cations' strongest Bragg peak is over half a perfect crystal's. Glassy ones have 0.15 to 0.4 of it, and some lie between.", "The hybrid's gaps of these glasses can miss those of real films by about 2 eV either way. Silica's is 9.9 eV against a measured 8.9 (Afanas'ev and Stesmans, 2000), and MgO's barriers on GaN are 2.3 eV for holes and 0.1 for electrons, against a measured 1.2 and 2.8 (Supardan and colleagues, 2019)."], "quench_ps": 13.8, "partly_crystallised": false, "density_g_cm3": 6.965, "optical_permittivity_zz": 3.355, "gap_ev": {"r2scan": 4.691, "hse06": 5.833, "dielectric_dependent_pbe0": 7.074, "dielectric_dependent_pbe0_with_vibrations": 7.148}, "cations": {"Hf": {"anions_around": 6.292, "median_bond_angstrom": 2.105}, "P": {"anions_around": 4.0, "median_bond_angstrom": 1.529}}, "largest_force_left_ev_angstrom": 0.036, "structure_from_learned_potential": {"lattice_angstrom": [[10.938, 0.0, 0.0], [0.0, 10.938, 0.0], [0.0, 0.0, 10.938]], "sites_fractional": [["O", 0.2142, 0.8597, 0.9366], ["Hf", 0.2103, 0.659, 0.6892], ["O", 0.9395, 0.4787, 0.5194], ["O", 0.3711, 0.6331, 0.3083], ["O", 0.7771, 0.9012, 0.1747], ["O", 0.3794, 0.3422, 0.9191], ["O", 0.0805, 0.0594, 0.0029], ["O", 0.8813, 0.9808, 0.9168], ["Hf", 0.0963, 0.2708, 0.286], ["Hf", 0.6474, 0.5899, 0.8784], ["Hf", 0.6669, 0.8006, 0.6156], ["Hf", 0.1013, 0.4055, 0.5549], ["O", 0.4995, 0.8783, 0.5638], ["O", 0.9401, 0.3797, 0.2475], ["O", 0.8576, 0.2419, 0.8409], ["Hf", 0.7186, 0.769, 0.2748], ["P", 0.2688, 0.0455, 0.4079], ["Hf", 0.4624, 0.157, 0.9078], ["O", 0.3846, 0.4372, 0.1459], ["O", 0.0552, 0.7225, 0.39], ["O", 0.5325, 0.6416, 0.5022], ["O", 0.8777, 0.4945, 0.7665], ["O", 0.227, 0.2668, 0.6053], ["Hf", 0.2083, 0.6085, 0.379], ["O", 0.5333, 0.6225, 0.7228], ["P", 0.0179, 0.7403, 0.2571], ["P", 0.694, 0.2076, 0.4806], ["Hf", 0.7962, 0.0754, 0.7823], ["O", 0.4529, 0.4415, 0.6019], ["O", 0.5241, 0.5064, 0.0053], ["O", 0.1349, 0.2452, 0.8849], ["O", 0.0186, 0.8694, 0.2094], ["Hf", 0.3888, 0.791, 0.9072], ["Hf", 0.7326, 0.2872, 0.9738], ["O", 0.2756, 0.6358, 0.8635], ["Hf", 0.0632, 0.9291, 0.8462], ["O", 0.556, 0.2247, 0.4849], ["O", 0.7395, 0.7918, 0.4537], ["Hf", 0.8357, 0.5062, 0.1394], ["O", 0.5358, 0.7869, 0.2608], ["O", 0.438, 0.1636, 0.7262], ["O", 0.9947, 0.2946, 0.6738], ["O", 0.1605, 0.4288, 0.3626], ["O", 0.0407, 0.2348, 0.459], ["Hf", 0.829, 0.3908, 0.6208], ["O", 1.0, 0.7865, 0.9623], ["O", 0.7853, 0.1451, 0.0989], ["O", 0.2008, 0.0178, 0.7249], ["O", 0.8001, 0.6137, 0.9815], ["O", 0.4456, 0.9683, 0.8571], ["P", 0.17, 0.1709, 0.9989], ["O", 0.2318, 0.5378, 0.5467], ["Hf", 0.0879, 0.1296, 0.61], ["Hf", 0.0079, 0.3829, 0.8527], ["O", 0.6453, 0.1367, 0.8846], ["O", 0.7311, 0.1129, 0.3854], ["O", 0.6629, 0.4107, 0.858], ["O", 0.3392, 0.7997, 0.7255], ["O", 0.2515, 0.1566, 0.3263], ["O", 0.1153, 0.4931, 0.7275], ["O", 0.2717, 0.7454, 0.5022], ["Hf", 0.4808, 0.6307, 0.1517], ["Hf", 0.8161, 0.2391, 0.2571], ["O", 0.7481, 0.2001, 0.6126], ["O", 0.2997, 0.1193, 0.9928], ["Hf", 0.377, 0.9724, 0.6834], ["Hf", 0.9208, 0.6616, 0.8415], ["Hf", 0.1586, 0.6895, 0.0039], ["O", 0.9686, 0.1328, 0.2372], ["Hf", 0.9073, 0.0027, 0.1067], ["O", 0.756, 0.71, 0.7596], ["O", 0.1551, 0.2538, 0.1093], ["O", 0.3319, 0.9382, 0.3453], ["P", 0.5459, 0.5461, 0.6036], ["O", 0.6744, 0.4938, 0.5982], ["O", 0.5486, 0.7231, 0.9719], ["P", 0.4479, 0.3877, 0.0322], ["O", 0.3584, 0.0831, 0.5165], ["O", 0.5339, 0.2725, 0.0507], ["O", 0.893, 0.6742, 0.235], ["O", 0.7052, 0.9559, 0.6813], ["O", 0.0466, 0.5548, 0.9431], ["Hf", 0.4046, 0.2633, 0.5847], ["O", 0.3358, 0.7143, 0.0755], ["O", 0.8936, 0.3893, 0.0054], ["Hf", 0.425, 0.7881, 0.4169], ["O", 0.7577, 0.3259, 0.4324], ["O", 0.1495, 0.0116, 0.4734], ["O", 0.117, 0.6584, 0.1904], ["O", 0.6717, 0.6044, 0.1964], ["O", 0.7204, 0.3673, 0.1571], ["O", 0.9668, 0.0308, 0.7042], ["O", 0.0586, 0.7591, 0.7366]]}, "structure_after_r2scan": {"lattice_angstrom": [[11.19, 0.133, -0.012], [0.133, 10.686, -0.052], [-0.012, -0.052, 10.923]], "sites_fractional": [["O", 0.2144, 0.857, 0.9348], ["Hf", 0.2039, 0.655, 0.692], ["O", 0.9335, 0.4817, 0.5225], ["O", 0.3742, 0.631, 0.3067], ["O", 0.7801, 0.8977, 0.1678], ["O", 0.3898, 0.3412, 0.9192], ["O", 0.0836, 0.0615, 0.9988], ["O", 0.8842, 0.9795, 0.9067], ["Hf", 0.0912, 0.2682, 0.2829], ["Hf", 0.6509, 0.5978, 0.8843], ["Hf", 0.6637, 0.7975, 0.6162], ["Hf", 0.0956, 0.4084, 0.5501], ["O", 0.4971, 0.875, 0.5689], ["O", 0.9346, 0.3767, 0.2493], ["O", 0.8563, 0.2456, 0.8321], ["Hf", 0.7169, 0.7703, 0.2731], ["P", 0.2729, 0.0468, 0.4054], ["Hf", 0.4672, 0.1503, 0.9071], ["O", 0.3945, 0.4345, 0.1478], ["O", 0.0544, 0.7166, 0.396], ["O", 0.5266, 0.6349, 0.5054], ["O", 0.8796, 0.5025, 0.7686], ["O", 0.2252, 0.2682, 0.6027], ["Hf", 0.2132, 0.6095, 0.377], ["O", 0.5368, 0.635, 0.7286], ["P", 0.0163, 0.7374, 0.2641], ["P", 0.6917, 0.2131, 0.4794], ["Hf", 0.7989, 0.0755, 0.7723], ["O", 0.4508, 0.4449, 0.6213], ["O", 0.531, 0.5041, 0.0071], ["O", 0.1376, 0.249, 0.8823], ["O", 0.0151, 0.8705, 0.2215], ["Hf", 0.3833, 0.7823, 0.9043], ["Hf", 0.7348, 0.2852, 0.9708], ["O", 0.2705, 0.6275, 0.8635], ["Hf", 0.065, 0.934, 0.8424], ["O", 0.557, 0.2319, 0.4943], ["O", 0.7319, 0.7841, 0.4533], ["Hf", 0.8357, 0.5044, 0.1419], ["O", 0.5372, 0.7883, 0.2612], ["O", 0.4318, 0.1639, 0.7279], ["O", 0.9957, 0.2958, 0.6716], ["O", 0.1529, 0.4299, 0.3593], ["O", 0.0399, 0.2335, 0.4561], ["Hf", 0.8286, 0.3934, 0.6254], ["O", 0.0022, 0.7977, 0.9759], ["O", 0.792, 0.1401, 0.092], ["O", 0.1989, 0.0197, 0.7259], ["O", 0.8001, 0.6216, 0.9871], ["O", 0.4445, 0.961, 0.8534], ["P", 0.1732, 0.1721, 0.9957], ["O", 0.23, 0.5359, 0.5448], ["Hf", 0.0888, 0.1295, 0.6074], ["Hf", 0.0055, 0.3848, 0.8524], ["O", 0.6477, 0.1361, 0.8754], ["O", 0.7243, 0.114, 0.3825], ["O", 0.6699, 0.4163, 0.8575], ["O", 0.3308, 0.795, 0.7231], ["O", 0.2502, 0.1596, 0.3249], ["O", 0.1109, 0.4943, 0.7253], ["O", 0.2737, 0.7488, 0.494], ["Hf", 0.4824, 0.6318, 0.1522], ["Hf", 0.8151, 0.2325, 0.2544], ["O", 0.7517, 0.2013, 0.6085], ["O", 0.301, 0.1194, 0.9879], ["Hf", 0.3716, 0.9694, 0.6824], ["Hf", 0.9162, 0.6719, 0.8516], ["Hf", 0.1587, 0.6896, 0.0068], ["O", 0.9677, 0.1275, 0.2341], ["Hf", 0.9117, 0.9909, 0.0995], ["O", 0.7547, 0.7169, 0.7668], ["O", 0.1552, 0.256, 0.1077], ["O", 0.3378, 0.9391, 0.3398], ["P", 0.5436, 0.5469, 0.6133], ["O", 0.6698, 0.4923, 0.608], ["O", 0.5438, 0.7266, 0.9788], ["P", 0.457, 0.3851, 0.0334], ["O", 0.3614, 0.0845, 0.5137], ["O", 0.5405, 0.2652, 0.051], ["O", 0.895, 0.6722, 0.2403], ["O", 0.7084, 0.957, 0.6704], ["O", 0.0434, 0.5582, 0.9447], ["Hf", 0.3998, 0.2659, 0.5869], ["O", 0.3339, 0.7079, 0.074], ["O", 0.8933, 0.3885, 0.0041], ["Hf", 0.4271, 0.7857, 0.4164], ["O", 0.7533, 0.331, 0.4303], ["O", 0.1596, 0.0089, 0.4727], ["O", 0.1167, 0.6581, 0.1934], ["O", 0.6744, 0.6036, 0.197], ["O", 0.7224, 0.3647, 0.1538], ["O", 0.9688, 0.0315, 0.6983], ["O", 0.0559, 0.7605, 0.7448]]}, "run_times": ["r²SCAN and HSE06 on the channel's crystal in our DFT code (4 atoms): 11 s on 16 vCPUs (Intel Xeon).", "melt, quench and vibrations of the glass with PET-MAD, 6 runs (93 atoms): 1,009 to 1,897 s each on 4 vCPUs (AMD EPYC, Intel Xeon).", "r²SCAN relaxation of the glass in our DFT code, 6 runs (93 atoms): 113 to 845 s each on 16 vCPUs (AMD EPYC).", "levels of the glass in our DFT code, once with HSE06 and twice with dielectric-dependent PBE0, 6 runs (93 atoms): 370 to 1,429 s each on 16 vCPUs (AMD EPYC, Intel Xeon).", "melt and quench of the insulator on the channel with PET-MAD, 10 runs (270 atoms): 694 to 1,457 s each on 16 vCPUs (AMD EPYC, Intel Xeon).", "r²SCAN relaxation of the stack in our DFT code, 10 runs (360 atoms): 513 to 949 s each on 16 vCPUs (Intel Xeon)."]}